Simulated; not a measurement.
{"formula": "Ca2CoCuN", "space_group": "P4/mmm", "property": "magnetic ground state among collinear orders", "method": {"name": "r²SCAN", "program": "dft", "known_error": "On metals of V to Ni other than oxides and halides in our tests, it told rightly whether a magnet has a net moment or is an antiferromagnet in 82 of 96, made strong magnets' net moments 14% too large on average, and gave moments to 13 of 22 that have no magnetic order. Its competing phases and elements may have used any of our builds. Put on one zero, their energies agreed within 0.13 meV per atom in nine of ten, but about one magnetic run in fifty ended in another state."}, "notes": ["The moments are spins alone, and a site's is that within a sphere whose radius is about 0.4 of its atom's shortest bond.", "Plain r²SCAN's moments in the antiferromagnetic metals that we tested were about right where the measured ones are large, but 1 to 2 μB too high where those are about 2 μB or less. Plain r²SCAN also gives moments, small or large, to many metals that have no magnetic order.", "r²SCAN puts the magnetic metals Cr, Fe and Co too low in energy beside many of their compounds, so this crystal's energy above the hull may be too high."], "caution": "Some of these results are doubtful; see the notes after them.", "structure": {"cell": {"a": 4.977, "c": 3.526}, "sites": [["Ca", "2e", 0, 0.5, 0.5], ["Co", "1a", 0, 0, 0], ["Cu", "1c", 0.5, 0.5, 0], ["N", "1b", 0, 0, 0.5]], "relaxed_in": "r²SCAN", "starting_structure": "a calculated one from the Alexandria database"}, "values": {"magnetic_order": "antiferromagnetic", "kind_of_order_is_decided_in_this_method": true, "net_moment_μB_per_formula_unit": 0.0, "site_moments_μB": {"Co": [1.14, -1.14]}, "list_of_orders": [{"order": "the ground state's order (spins opposed in all of the Co–Co pairs at 3.49 Å and none at 4.97 Å)", "energy_meV_per_magnetic_atom": -78}, {"order": "spins opposed in all of the Co–Co pairs at 3.49 Å and 3/4 at 4.97 Å", "energy_meV_per_magnetic_atom": -71}, {"order": "spins opposed in all of the Co–Co pairs at 3.49 Å and all at 4.97 Å", "energy_meV_per_magnetic_atom": -71}, {"order": "spins opposed in all of the Co–Co pairs at 3.49 Å and half at 4.97 Å", "energy_meV_per_magnetic_atom": -64}, {"order": "no moments", "energy_meV_per_magnetic_atom": 0}]}, "ground_state": {"method": "r²SCAN", "program": "dft", "energy_above_hull_meV_per_atom": 138}, "notes_on_the_results": {"notes": ["By their coarse meshes of k-points, the list's energies can be several meV off.", "Spins are opposed in all of the Co–Co pairs at 3.53 Å and in none at 4.98 Å. The spins form alternating (001) layers, 3.5 Å apart. The pairs that N bridges at over 140° are Co–N–Co at 3.53 Å (180°), all opposed.", "This is the lowest state found from ten collinear starts. The list's distances and energies, per Co, are from rougher runs with fewer k-points, on the structure relaxed from parallel spins. With the two compared states relaxed and with the full k-points, this state lies 96 meV per Co below the state without moments. The list leaves out further states, from −1.0 up."]}}